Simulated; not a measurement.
{"formula": "PbO", "space_group": "Cmcm", "property": "orbital make-up of the electronic states", "method": {"name": "r²SCAN+rVV10, with Löwdin's projections of the states", "program": "our DFT code", "known_error": "In our tests on 61 crystals, our DFT code and VASP agreed within 0.05 eV on a centre and 1 point on a share nine times in ten, but another choice of orbitals often changes a share by 10 to 60% of itself, and typically moves a centre by 0.1 eV, or by 0.3 for an early metal's d and 0.7 for a metal's p."}, "notes": ["Our DFT code projects the states on free atoms' orbitals, made orthogonal by Löwdin's method, and our own script averages over energy, so counts and shares are approximate.", "A shell's centre is the mean energy of the middle 80% of its filled states, over all its element's atoms, and its marks are the means around their 10% and 90% points. Its count includes its share of the bonds, so a formally empty shell has one too.", "What a shell has below the lowest energy that is counted, as in the 2s bands of N, O and F, is left out, so its count can be short.", "Energies are from the valence-band top, and states are counted down to −12 eV, or −17 for Pb 6s. A shell may have gaps between its marks, so its centre is a mean and needn't be a level. Weight in a distant band can pull a mark far out, and the centre too.", "The shares of the highest filled and the lowest empty state are means over any states that are degenerate with them. Those within 0.3 eV can differ, since a flatter band nearby can outweigh that state.", "The rest of the states lies in shells that aren't named, such as most elements' outer s, or in no orbital, as between the atoms.", "These states are calculated without spin–orbit coupling, which would split Pb 6p.", "The remaining notes are on the crystal's structure and ground state.", "The gap in r²SCAN+rVV10 is typically 20 to 30% too narrow, by our tests.", "With spin–orbit coupling a gap in r²SCAN+rVV10 is usually too narrow, so it needn't be nearer the real one than the gap without."], "caution": "The crystal's structure or ground state is in some doubt; see the notes after the results.", "values": {"filled_shells": {"Pb 6s": {"electrons_per_atom": 1.7, "centre_eV": -6.25, "lower_mark_eV": -8.1, "upper_mark_eV": -1.0}, "Pb 6p": {"electrons_per_atom": 1.2, "centre_eV": -2.93, "lower_mark_eV": -5.9, "upper_mark_eV": -0.9}, "O 2p": {"electrons_per_atom": 4.9, "centre_eV": -2.5, "lower_mark_eV": -5.8, "upper_mark_eV": -0.8}}, "shares_within_0.3_eV_of_the_valence_band_top_percent": {"O 2p": 62, "Pb 6s": 25, "Pb 6p": 12, "the rest": 2}, "shares_within_0.3_eV_of_the_conduction_band_bottom_percent": {"Pb 6p": 67, "O 2p": 17, "Pb 6s": 1, "the rest": 16}, "shares_of_the_highest_filled_state_percent": {"O 2p": 62, "Pb 6s": 29, "Pb 6p": 8, "the rest": 1}, "shares_of_the_lowest_empty_state_percent": {"Pb 6p": 69, "O 2p": 14, "the rest": 17}}, "structure": {"cell": {"a": 3.471, "b": 12.591, "c": 3.497}, "sites": [["Pb", "4c", 0, 0.14, 0.25], ["O", "4c", 0, 0.3162, 0.25]], "relaxed_in": "r²SCAN+rVV10", "starting_structure": "a calculated one from the Open Quantum Materials Database"}, "ground_state": {"method": "r²SCAN+rVV10", "program": "our DFT code", "energy_above_hull_meV_per_atom": 53, "magnetic_order": "none"}, "notes_on_the_results": {"notes": ["The remaining notes are on the crystal's structure and ground state.", "The crystal lies 53 meV per atom above another structure of this formula, a measured one (COD 9012701) in space group P4/nmm."]}, "run_times": {"this_property": ["Our DFT code, r²SCAN+rVV10 single point with density of states (4 atoms, 448 k-points, 4,624-point k-mesh for the density of states): 9 s on 16 vCPUs (AMD EPYC)."]}}